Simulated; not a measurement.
{"formula": "TmPt2", "space_group": "Fd-3m", "property": "relaxed structure and ground state", "method": {"name": "revPBE+D3", "program": "our DFT code", "in_general": "The crystal is relaxed with density functional theory in our DFT code, a plane-wave PAW code, using revPBE+D3, with spin. That is revPBE, a GGA functional, with the D3(BJ) correction for dispersion forces. DFT starts from a learned potential's guess (PET-MAD or PET-OMat) where that lies near the starting structure, and from the starting structure too where the guess goes far. A few collinear magnetic orders are tried wherever a moment survives, and the relaxation keeps the starting symmetry unless such an order lowers it. All this is at 0 K, for perfectly ordered crystals, without zero-point energy, spin–orbit coupling or a Hubbard U.", "caveats": ["Holding 4f in the core can leave false steps in formation energy against La and Lu, which keep it in the valence. We haven't measured them in revPBE+D3. A frozen 4f shell overstates the lanthanides' contraction. In our r²SCAN tests against measured cells, insulators' volumes were typically 2% too large with Pr or Nd and 1 to 2% too small with Dy to Tm, against 0.5% too large with Y, La or Lu.", "Our PAW files hold the 4f electrons of Tm in the core, as those of a trivalent ion, so its 4f moments and levels are left out unless a method treats that shell by name."]}, "notes": ["Tm is calculated as trivalent, with its 4f electrons held in the core, so their moment and levels are left out. Its PAW file is pslibrary's, regenerated by Quantum ESPRESSO 7.5's atomic code with an added f projector that was set by agreement with VASP.", "Holding 4f in the core can leave false steps in formation energy against La and Lu, which keep it in the valence. We haven't measured them in revPBE+D3. A frozen 4f shell overstates the lanthanides' contraction. In our r²SCAN tests against measured cells, insulators' volumes were typically 2% too large with Pr or Nd and 1 to 2% too small with Dy to Tm, against 0.5% too large with Y, La or Lu."], "values": {"volume_Å3_per_atom": 17.8, "density_g_per_cm3": 17.38, "formation_energy_eV_per_atom": -1.054, "band_gap_eV": 0.0, "magnetic_order_without_4f_moments": "none"}, "structure": {"origin_choice": 2, "cell": {"a": 7.532}, "sites": [["Tm", "8a", 0.125, 0.125, 0.125], ["Pt", "16d", 0.5, 0.5, 0.5]], "relaxed_in": "revPBE+D3", "starting_structure": "a measured one from the Crystallography Open Database", "before_relaxation": {"space_group": "Fd-3m", "origin_choice": 2, "cell": {"a": 7.556}, "sites": [["Tm", "8a", 0.125, 0.125, 0.125], ["Pt", "16d", 0.5, 0.5, 0.5]]}}, "measured": ["Measured at an unlisted temperature: a = 7.556 Å (Moriarty et al., Acta Crystallographica 21, 840, 1966; COD 2310232). The relaxed volume is 0.9% smaller."], "notes_on_the_results": {"notes": ["Relaxed TmPt₂: space group Fd-3m, 6 atoms in the primitive cell, 17.80 Å³ per atom, 17.38 g/cm³", "Neighbours: Tm has 12 Pt at 3.12 Å and 4 Tm at 3.26 Å. Pt has 6 Pt at 2.66 Å and 6 Tm at 3.12 Å [icosahedron].", "Formation energy: −1.054 eV per atom, from hcp Tm (space group P6_3/mmc) and fcc Pt (space group Fm-3m).", "Magnetism: no moments. No lower state came from starting with parallel spins. Tm's 4f moment is left out, since its 4f electrons are held in the core.", "Band gap (revPBE+D3): none, so it is a metal. The density of states at the Fermi level, averaged over about 0.1 eV, is 0.62 per eV per atom."]}, "run_times": {"this_calculation": ["Our DFT code, revPBE+D3 single point, 5 runs (6 atoms): from 4 s (7×7×7 k-mesh, light settings) to 9 s (7×7×7 k-mesh, spin-polarised, light settings) on 4 vCPUs (Intel Xeon), summing to 32 s.", "Our DFT code, revPBE+D3 relaxation (6 atoms, 7×7×7 k-mesh, 7 steps): 21 s on 4 vCPUs (Intel Xeon).", "Our DFT code, revPBE+D3 single point with band energies (6 atoms, 432 k-points, bands at 83 k-points): 10 s on 4 vCPUs (Intel Xeon).", "s-dftd3, D3 dispersion energies at several volumes (6 atoms): 1 s on 4 vCPUs (AMD EPYC).", "Together these used 4.3 vCPU-minutes."]}}